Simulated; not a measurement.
{"formula": "V3Sn", "space_group": "Pm-3n", "property": "surface energy and work function", "of": {"face": "(1 1 0)", "terminations": ["half a plane of V, with V at 0.82 Å beneath it as cut", "half a plane of V, with 2 Sn at 0.91 Å beneath it as cut"]}, "method": {"name": "r²SCAN on a slab", "program": "dft", "known_error": "In our r²SCAN tests on four faces of Fe and Ni, work functions were 0.25 to 1.0 eV too low, and Fe's mean surface energy matched measurement; other magnets' are untested."}, "notes": ["The surface stress is rough: in our test on one face of a metal, it went from 0.8 to 1.9 N/m with the mesh and the thickness.", "The moments are sizes, for each element's outermost atoms, however deep those lie. Each is within a sphere whose radius is about 0.4 of its atom's shortest bond, so a change in that bond at the face changes the value by that alone.", "The cut leaves half of one plane on each side, and a face that ends in a whole plane can have very different values.", "The cut breaks 33.6 V–V (2.51 to 3.16 Å) and 28.0 V–Sn (2.79 to 2.83 Å) bonds per nm², for the two new faces together.", "The slab's two sides differ, so its energy and stress are their means, and any pair of numbers is in the order of the terminations.", "The slab is bare and stoichiometric. A learned potential (PET-OMat) chose its cut and starting positions, from which r²SCAN relaxed it, with its middle held. A reconstruction may have been missed, and no other thickness was tried.", "The values leave out spin–orbit coupling.", "The remaining notes are on the crystal's structure and ground state.", "r²SCAN can give a metal moments that are too large, or that the real one lacks, and can choose the wrong order.", "r²SCAN's large moments on V made several metals' volumes over 5% too large in our tests."], "caution": "Some of these results are doubtful; see the notes after them.", "structure": {"cell": {"a": 5.027}, "sites": [["V", "6c", 0.25, 0, 0.5], ["Sn", "2a", 0, 0, 0]], "relaxed_in": "r²SCAN", "starting_structure": "a measured one from the Crystallography Open Database", "slab": {"atoms": 48, "thickness_A": 10.7, "surface_cell": {"a": 5.03, "b": 14.19, "gamma": 89.7}}}, "values": {"mean_surface_energy_J_per_m2": 2.12, "work_function_eV": [4.07, 4.26], "mean_tensile_surface_stress_averaged_over_directions_N_per_m": 1.2, "outer_atoms_move_out_from_slab_middle_A": [{"V": -0.03}, {"V": -0.45}], "moment_within_spheres_of_topmost_atoms_μB": [{"V": 2.13}, {"V": 1.77}], "their_moment_within_spheres_in_the_crystal_μB": [{"V": 1.51}, {"V": 1.51}]}, "ground_state": {"method": "r²SCAN", "program": "dft", "energy_above_hull_meV_per_atom": 0, "magnetic_order": "antiferromagnetic"}, "notes_on_the_results": {"notes": ["The slab was started in the crystal's magnetic order, and no other was tried, but the spins of some V atoms near a face turned over.", "Another cut of this face gives 2.19 J/m², as the mean of its two sides.", "Another cut of this face gives 2.13 J/m².", "The remaining notes are on the crystal's structure and ground state.", "In its magnetic order, a distortion strains the crystal by up to 0.3% and shifts atoms by up to 0.04 Å, which is averaged out in the structure that is given.", "Spin–orbit coupling takes the ground state's density of states at the Fermi level from 0.18 to 0.30 per eV per atom."]}, "run_times": {"this_property": ["The learned potential PET-OMat, first guess at the structure, which DFT may not use (8 atoms): 7 s on 4 vCPUs (Intel Xeon).", "The learned potential PET-OMat, screening and relaxations of candidate slabs, 3 runs (at most 96 atoms): from 67 s (1 face) to 1.9 min (8 faces) on 16 vCPUs, summing to 4.4 min.", "r²SCAN relaxation in a fixed cell, 8 runs (spin-polarised, cell with vacuum): from 12 min (24 atoms, 48 k-points, 8 steps) to 1.7 h (64 atoms, 18 k-points, 6 steps) on 16 vCPUs, summing to 6.4 h.", "r²SCAN single point, 13 runs (spin-polarised): from 2.0 min (8 atoms, 1,472 k-points) to 42 min (48 atoms, 44 k-points, cell with vacuum) on 16 vCPUs, summing to 2.4 h.", "r²SCAN single point, 2 runs (64 atoms, 40 k-points, spin-polarised, cell with vacuum): 12 to 25 min each on 32 vCPUs (AMD EPYC).", "Together these used 160 vCPU-hours.", "These runs were for 8 cuts of its faces together."]}}